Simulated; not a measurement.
{"formula": "Cs2RuBr2F4", "space_group": "Fmmm", "property": "relaxed structure and formation energy", "method": {"name": "r²SCAN+rVV10", "program": "dft"}, "notes": ["A learned potential took the relaxation's first steps, and DFT finished it. No distortion of lower symmetry was looked for, except any that an order of spins or orbitals brings, so the crystal may be unstable against one.", "The hull is built from a list of measured and predicted phases of these elements, in the same method. Most of those were relaxed by a learned potential and then loosely by DFT, which in a few left the potential's cell as it was.", "In our tests the cohesive energies of 22 transition metals missed by 0.4 eV per atom on average, and a compound carries its elements' errors in proportion.", "A label such as F1 counts that element's sites, in the structure's order.", "The formation energy is relative to bcc Cs, hcp Ru, solid Br₂ and F₂ molecules.", "Our list of phases has no other structure of this formula, so none was compared.", "Its gap is called direct or indirect in the zone of the magnetic cell, which is twice as large as the crystal's primitive cell and folds its bands.", "Without a U, the gap in r²SCAN+rVV10 of a compound with moments on an open d shell can be several times too narrow.", "The calculation leaves out spin–orbit coupling, which is strong on Ru, and can change or remove the moments, and with them the order and any gap.", "r²SCAN+rVV10 can choose the wrong magnetic order, or give one to a crystal that really has none."], "values": {"formation_energy_eV_per_atom": -2.146, "energy_above_hull_meV_per_atom": 30, "cohesive_energy_eV_per_atom": 3.79, "band_gap_eV": 0.55, "gap_is_direct": false, "least_direct_gap_eV": 0.6, "density_g_per_cm3": 4.72, "volume_Å3_per_atom": 23.54, "magnetic_order": "antiferromagnetic", "kind_of_order_is_decided_in_this_method": true, "net_moment_μB_per_formula_unit": 0.0, "dimensions_of_bonding": 3, "is_polar": false, "nearest_neighbours_Å": {"Ru–F": 1.89, "Ru–Br": 2.49, "Cs–F": 3.27}, "neighbours": {"Cs": "8 F (4 at 3.27 and 4 at 3.38 Å) and 4 Br at 3.58 Å", "Ru": "4 F (2 at 1.89 and 2 at 1.96 Å) and 2 Br at 2.49 Å [RuF₄Br₂ octahedron]", "Br": "1 Ru at 2.49 Å and 4 Cs at 3.58 Å", "F1": "1 Ru at 1.89 Å and 4 Cs at 3.38 Å", "F2": "1 Ru at 1.96 Å and 4 Cs at 3.27 Å"}, "lowest_mixture_of_other_formulas": [{"formula": "Cs2RuF6", "space_group": "P-3m1", "share_of_atoms": 0.667, "formation_energy_eV_per_atom": -2.655, "structure_is_by_analogy": true}, {"formula": "Cs2RuBr6", "space_group": "Fm-3m", "share_of_atoms": 0.333, "formation_energy_eV_per_atom": -1.218, "structure_is_from": "Alexandria"}], "energy_above_that_mixture_meV_per_atom": 30}, "structure": {"cell": {"a": 8.392, "b": 9.699, "c": 10.412}, "sites": [["Cs", "8f", 0.25, 0.25, 0.25], ["Ru", "4a", 0, 0, 0], ["Br", "8g", 0.2962, 0, 0], ["F", "8h", 0, 0.1954, 0], ["F", "8i", 0, 0, 0.1886]], "relaxed_in": "r²SCAN+rVV10", "before_relaxation": {"source": "a calculated one from the Alexandria database", "space_group": "I4/mmm", "cell": {"a": 7.322, "c": 8.819}, "sites": [["Cs", "4d", 0, 0.5, 0.25], ["Ru", "2a", 0, 0, 0], ["Br", "4e", 0, 0, 0.2843], ["F", "8h", 0.1893, 0.1893, 0]]}}, "notes_on_the_results": {"notes": ["The crystal's relaxation began in space group I4/mmm with 9 atoms in the primitive cell, and didn't keep that symmetry."], "on_the_method": {"known_error": "On compounds with a large volume per atom in our tests, it missed measured formation enthalpies by 0.06 eV per atom and volumes by 1.7% on average. Its competing phases and elements may have used any of our builds. Put on one zero, their energies agreed within 0.13 meV per atom in nine of ten, but about one magnetic run in fifty ended in another state."}}, "run_times": {"relaxation_and_ground_state": ["The learned potential PET-MAD, first guess at the structure, which DFT may not use (9 atoms): 16 s on 4 vCPUs (AMD EPYC).", "r²SCAN+rVV10 single point, 4 runs (9 atoms, spin-polarised): from 28 s (128 k-points, light settings) to 38 s (256 k-points, light settings) on 4 vCPUs (Intel Xeon), summing to 2.2 min.", "r²SCAN+rVV10 single point, 2 runs (spin-polarised): 10 s (9 atoms, 432 k-points) and 16 s (18 atoms, 64 k-points, light settings) on 16 vCPUs.", "r²SCAN+rVV10 relaxation (9 atoms, 192 k-points, spin-polarised, 5 steps): 57 s on 16 vCPUs (Intel Xeon).", "r²SCAN+rVV10 single point, 3 runs (9 atoms, 5×5×5 k-mesh, light settings): from 9 s to 16 s (spin-polarised) on 4 vCPUs (Intel Xeon), summing to 41 s.", "r²SCAN+rVV10 single point, 8 runs (spin-polarised): from 6 s (18 atoms, 64 k-points, light settings) to 94 s (36 atoms, 64 k-points, light settings) on 16 vCPUs, summing to 3.0 min.", "r²SCAN+rVV10 relaxation, 3 runs (spin-polarised): from 15 s (18 atoms, 48 k-points, 6 steps) to 68 s (36 atoms, 30 k-points, 5 steps) on 16 vCPUs, summing to 1.7 min.", "r²SCAN+rVV10 single point with band energies, 2 runs (18 atoms, 108 k-points, spin-polarised): 14 s (bands at 31 k-points) and 52 s (bands at 76 k-points) on 16 vCPUs.", "Together these used 2.1 vCPU-hours."]}}